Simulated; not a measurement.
{"formula": "YInSe2", "space_group": "R3m", "property": "refractive index and optical absorption", "method": {"name": "r²SCAN+rVV10 by independent particles, moved to HSE06's gap, without excitons, local fields, phonons or spin–orbit coupling", "program": "dft", "known_error": "In our tests on 54 crystals with direct gaps over 1.2 eV, it missed the refractive index measured below the gap by 3% on average, while Abbe numbers were about a quarter too high, and absorption near the edge was often only half the measured."}, "notes": ["The onsets share the error of HSE06's gap. In our tests on 150 semiconductors to which it gave 1 to 4 eV, HSE06 missed the measured gap by 0.3 eV on average, and was up to about 1 eV too narrow in ionic ones.", "Coordinates of k are in the reciprocal axes of the conventional cell."], "caution": "The crystal's structure or ground state is in some doubt; see the notes after the results.", "structure": {"cell": {"a": 4.089, "c": 23.401}, "sites": [["Y", "3a", 0, 0, 0], ["In", "3a", 0, 0, 0.1694], ["Se", "3a", 0, 0, 0.4019], ["Se", "3a", 0, 0, 0.5967]], "relaxed_in": "r²SCAN+rVV10", "starting_structure": "a calculated one from the Alexandria database"}, "values": {"refractive_index_at_long_wavelengths": 2.93, "electronic_permittivity": 8.58, "refractive_index_at_589_nm": 3.48, "refractive_index_at_589_nm_by_polarisation": {"across c": 3.35, "along c": 3.73}, "birefringence_at_long_wavelengths": 0.208, "birefringence_at_589_nm": 0.376, "abbe_number": null, "onset_of_direct_absorption_at_1_per_μm_eV": 2.31, "onset_above_band_gap_eV": 1.31, "onset_of_direct_absorption_at_10_per_μm_eV": 2.38, "direct_absorption_at_589_nm_per_μm": 0, "efficiency_of_an_ideal_solar_cell_0.5_μm_thick_by_direct_absorption_percent": 5.3}, "ground_state": {"method": "r²SCAN+rVV10", "program": "dft", "energy_above_hull_meV_per_atom": 54, "magnetic_order": "none"}, "notes_on_the_results": {"notes": ["Every transition is moved up by 0.32 eV, which makes the least direct gap 2.31 eV, as in HSE06. The band gap in HSE06 is 1.00 eV, and without phonons nothing is absorbed between the two.", "The transition across r²SCAN+rVV10's least direct gap, at the zone-boundary point k = (0, 0.5, 1), is allowed: its Kane energy 2|p|²/m is 3.37 eV, as a mean over polarisations (1.9 across c and 6.3 along c).", "Up to 9 eV, the mean ε₂, smoothed by 0.1 eV, has peaks of 8.1 at 3.0 eV and 16 at 3.9 eV.", "The mean index rises by 0.5017 from 656 to 486 nm, for an Abbe number of 5.0, which doesn't count, since the crystal absorbs at or near those wavelengths.", "Sunlight (AM1.5G) offers 48.2 mA/cm² above the band gap of 1.00 eV, of which a film 500 nm thick on a mirror, with no reflection at its front, absorbs 8.7 by direct transitions. With only the radiative loss of a perfect absorber with that gap, a film's efficiency would be 5.3%. With so indirect a gap a real film also absorbs with a phonon's help, as silicon does, and could be far more efficient.", "The remaining notes are on the crystal's structure and ground state.", "Another structure of this formula, one built by analogy with a form of TlYSe₂, in space group R-3m, lies 20 meV per atom below the crystal.", "At its size, the gap in r²SCAN+rVV10 is typically 20 to 40% too narrow, by our tests, and can be under half the real one."]}, "run_times": {"this_property": ["HSE06 single point with band energies (4 atoms, 196 k-points, bands at 4 k-points): 23 s on 16 vCPUs (AMD EPYC).", "r²SCAN+rVV10 single point with independent-particle optics (4 atoms, 338 k-points, 169-point k-mesh for the optics, 54 bands, k·p interpolation between the k-points): 24 s on 4 vCPUs (AMD EPYC).", "r²SCAN+rVV10 single point with independent-particle optics (4 atoms, 338 k-points, 1 k-point for the optics, 14 empty bands): 19 s on 4 vCPUs (AMD EPYC).", "Together these used 9.0 vCPU-minutes."]}}